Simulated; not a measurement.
{"formula": "TlU(PO4)2", "space_group": "P-3m1", "property": "band gap", "method": {"name": "HSE06, without phonons or spin–orbit coupling", "program": "dft", "known_error": "We have no test on such magnets, and in our tests on four magnetic dioxides of actinides HSE06 missed the measured gap by 0.3 eV on average."}, "notes": ["Spin–orbit coupling, which is left out, may narrow this gap.", "In our tests on 202 insulators with thallium, it took 0.15 eV off the gap in the median, and up to 1.0.", "The remaining notes are on the crystal's structure and ground state.", "The ground state's moments on uranium are the spins alone, without the orbital moments that spin–orbit coupling brings. The real moments on uranium, and their order, may be quite different, or they may vanish.", "r²SCAN+U can choose the wrong magnetic order, or give one to a crystal that really has none."], "caution": "The crystal's structure or ground state is in some doubt; see the notes after the results.", "values": {"band_gap_eV": 3.87, "gap_type": "direct", "valence_top_at": "L", "conduction_bottom_at": "L", "least_direct_gap_eV": 3.87, "band_gap_with_spin_orbit_eV": null, "sizes_of_the_largest_moments_within_atomic_spheres_μB": {"U": 0.88}}, "structure": {"cell": {"a": 5.453, "c": 8.173}, "sites": [["Tl", "1a", 0, 0, 0], ["U", "1b", 0, 0, 0.5], ["P", "2d", "1/3", "2/3", 0.2678], ["O", "2d", "1/3", "2/3", 0.0871], ["O", "6i", 0.1815, 0.8185, 0.3437]], "relaxed_in": "r²SCAN+U (U = 1 eV on uranium)", "starting_structure": "a guess, made by putting other elements into another crystal's structure, and relaxing or resizing it with learned potentials"}, "ground_state": {"method": "r²SCAN+U", "program": "dft", "energy_above_hull_meV_per_atom": 15, "band_gap_eV": 2.62, "band_gap_with_spin_orbit_eV": 2.33, "magnetic_order": "ferromagnetic", "kind_of_order_is_decided_in_this_method": false}, "notes_on_the_results": {"notes": ["Both edges belong to the majority spin.", "The valence bands are as high at H, to within 0.01 eV.", "The conduction bands are as low at M, to within 0.01 eV.", "HSE06 with spin–orbit coupling isn't set up here for magnets. The change that the coupling makes in r²SCAN+U would leave a gap of 3.59 eV, but what it does to this partly filled shell there needn't hold in HSE06.", "The remaining notes are on the crystal's structure and ground state.", "The magnetic order is undecided, since the lowest states are too close to rank with confidence.", "The gap depends on the order: in r²SCAN+U and on the same k-points, another state, with opposed spins and no net moment, has a gap that is 0.07 eV wider."]}, "run_times": {"this_property": ["HSE06 single point with band energies, 2 runs (12 atoms, 36 k-points, bands at 3 k-points, spin-polarised): 51 to 64 s each on 16 vCPUs (AMD EPYC).", "PBEsol+U single point, 2 runs (12 atoms, 18 k-points, spin-polarised): 13 to 16 s each on 4 vCPUs (Intel Xeon).", "PBEsol+U search for the lowest filling of the orbitals (12 atoms, 18 k-points, spin-polarised, light settings): 37 s on 4 vCPUs (Intel Xeon).", "Together these used 35 vCPU-minutes."]}}